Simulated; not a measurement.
{"formula": "CaLaPd", "space_group": "I4mm", "property": "core-level binding energy in X-ray photoemission", "of": {"line": "La 3d5/2"}, "method": {"name": "HSE06 without the valence electrons' spin–orbit coupling, with a core electron lifted to the Fermi level on one atom in a supercell of 27 atoms, and the valence electrons relaxed (ΔSCF)", "program": "dft", "known_error": "In our tests without moments, this calculation in HSE06 put 15 measured lines of elements past Ti too low by 0.4 to 2.8 eV, so only differences between one element's crystals should be set against measurements."}, "notes": ["A real line of La is often split, since a hole can change the filling of the f shell or couple to it, and this gives only one energy for it.", "The energies are the calculation's own, with no measured line to set their scale. In the supercell, the DFT code's search for a lower state of the electrons was off. Satellites, vibrations and surfaces are left out."], "values": {"binding_energy_from_the_fermi_level_eV": 826.73, "counted_from": "the Fermi level"}, "structure": {"cell": {"a": 3.641, "c": 13.495}, "sites": [["Ca", "2a", 0, 0, 0], ["La", "2a", 0, 0, 0.2552], ["Pd", "2a", 0, 0, 0.6346]], "relaxed_in": "r²SCAN", "starting_structure": "a calculated one from the Alexandria database"}, "ground_state": {"method": "r²SCAN", "program": "dft", "energy_above_hull_meV_per_atom": 89, "magnetic_order": "none"}, "run_times": {"this_property": ["HSE06 single point (3 atoms, 243 k-points): 26 s on 16 vCPUs (Intel Xeon).", "HSE06 ΔSCF core-level binding energy from a ground state and a spin-polarised core-hole run (27 atoms, 3×3×3 k-mesh): 7.8 min on 32 vCPUs (AMD EPYC).", "r²SCAN single point (3 atoms, 243 k-points): 8 s on 4 vCPUs (Intel Xeon).", "r²SCAN ΔSCF core-level binding energy from a ground state and a spin-polarised core-hole run, with its SCF unconverged (27 atoms, 3×3×3 k-mesh): 4.3 min on 16 vCPUs (AMD EPYC).", "Together these used 5.4 vCPU-hours."]}}